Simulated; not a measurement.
{"material": "I4₁/amd YSi₂(001) on P6₃/mmc Zr(0001)", "family": "joints between two conductors", "design": {"substrate": "Zr", "film": "YSi2", "fit": 1}, "method": "One abrupt interface between two stoichiometric slabs in vacuum, at 0 K, with the film strained to the substrate. Indices are on the axes of each space group's standard setting. Each crystal was relaxed beforehand in r²SCAN+rVV10 in VASP. The learned potential PET-MAD ranked its faces and endings, and with D3 chose the arrangement, and but for magnetic metals and some other magnets set the film's thinning and inner displacements and each slab's far face, which DFT holds as they are. r²SCAN+rVV10 in our DFT code (PAW, 480 eV, dipole correction) relaxed up to 6 Å on each side of the interface, and the same atoms of each slab alone, for up to three pairs of endings. The values are those of the pair with the highest work of separation less the cost of its two cuts, which is the potential's less what the bare slabs gain in DFT.", "check_against_measurements": {"summary": "The works were compared with published values for 30 pairs. The 6 pairs of solid elements, whose values rest on estimated surface energies, were 0.27 J/m² off (root mean square), but the 24 of a metal on a carbide, nitride or boride, mostly measured as liquid drops and then raised by 28% (the median by which the solid metals' calculated surface energies exceed their liquids' measured surface tensions), were 1.3 J/m² too high on average, and their differences hardly beat predicting none (1.15 against 1.26 J/m²). The work functions of 41 faces, nearly all of elements, were 0.31 eV off, and 0.11 eV too low on average. Works between other compounds, and the distance, are unchecked. About a fifth of the library was added after this comparison: most of its magnets, ordered alloys and semimetals, every crystal of over 24 atoms, and those with Pr, Nd or a noble gas.", "properties": {"work of separation": {"bar": "missed, with an error in a change of 1.18 J/m², against a bar of 0.45 and 1.44 for predicting no change", "least_change_taken_as_resolved": "1.45 J/m²"}, "contact potential": {"bar": "missed, with an error in a change of 0.41 eV, against a bar of 0.30 and 0.82 for predicting no change", "least_change_taken_as_resolved": "0.45 eV"}}}, "warnings": ["Nothing tests how far the two crystals would react in time, or whether this interface could be grown. Other faces, endings or oxygen contents can give very different values."], "substrate": {"formula": "Zr", "space_group": "P6_3/mmc", "lattice_lengths_A": [3.236, 3.236, 5.14], "face": "(0001)", "cells_in_the_ending": 1, "outer_planes_before_relaxing": "Zr, Zr at 2.6 Å", "bare_work_function_eV": 4.39}, "film": {"formula": "YSi2", "space_group": "I4_1/amd", "lattice_lengths_A": [3.953, 3.953, 14.593], "face": "(001)", "cells_in_the_ending": 1, "outer_planes_before_relaxing": "Si, Y at 1.2 Å, Si at 2.4 Å", "on_the_relaxed_bare_face": "each element's outermost atom lies at a depth of 0.0 Å for Si and 1.1 Å for Y", "note": "The lattice lengths are the unstrained crystal's, and the bare levels the strained film's.", "bare_work_function_eV": 4.54}, "fit": "3 cells of YSi₂(001) on 5 of Zr(0001), with [1-10] along [1-100], in 45.4 Å² and 61 atoms; the film is strained by +0.3% and −3.5% in the plane and +2.3% along its normal", "values": {"work_of_separation_J_per_m2": 3.65, "shortest_distance_across_A": 2.61, "contact_potential_eV": 0.15}, "standard_errors": {}, "definitions": {"work_of_separation_J_per_m2": "The energy to part the interface into two relaxed slabs, with the film still strained.", "shortest_distance_across_A": "The shortest distance between an atom of the substrate and one of the film.", "contact_potential_eV": "The film's work function less the substrate's, on the bare faces that join."}, "search": ["the learned potential PET-MAD, with D3's dispersion, relaxed 32 placings, and has a work of separation of 3.76 J/m² for this one", "Zr ends, before relaxing and in one cell of its face, in Zr, Zr at 2.6 Å", "YSi₂ ends, before relaxing and in one cell of its face, in Si, Y at 1.2 Å, Si at 2.4 Å"], "other_endings": [], "bonding": "shortest distance across 2.61 Å (Si–Zr, the film's atom first); contacts within 1.17 times their covalent radii and 0.7 Å of both atoms' shortest: Si–Zr 19.8 per nm² at 2.61–3.08 Å", "structure": {"cell_A": [[0.0, 5.605, 0.0], [-8.091, -2.803, 0.0], [0.0, 0.0, 38.4]], "symbols": "Zr Zr Zr Zr Zr Zr Zr Zr Zr Zr Zr Zr Zr Zr Zr Zr Zr Zr Zr Zr Zr Zr Zr Zr Zr Si Y Si Si Y Si Si Y Si Si Y Si Si Y Si Si Y Si Si Y Si Si Y Si Si Y Si Si Y Si Si Y Si Si Y Si", "substrate_atoms": 25, "positions_from_the_learned_potential_A": [[-4.87, 0.93, 6.53], [-6.47, 1.87, 8.96], [-4.85, 0.93, 11.57], [-6.46, 1.86, 14.1], [-4.72, 1.07, 16.7], [-1.63, 0.93, 6.53], [-3.24, 1.87, 8.96], [-1.62, 0.93, 11.57], [-3.22, 1.9, 14.12], [-1.64, 0.98, 16.69], [-3.25, 3.74, 6.53], [-4.85, -0.94, 8.96], [-3.24, 3.74, 11.57], [-4.88, -0.92, 14.16], [-3.38, 3.87, 16.75], [-6.48, -1.87, 6.53], [-8.09, -0.94, 8.96], [-6.47, -1.87, 11.57], [-0.0, 1.86, 14.09], [-6.65, -2.05, 16.69], [-0.01, 3.74, 6.53], [-1.62, 4.67, 8.96], [-0.0, 3.74, 11.57], [-1.6, 4.67, 14.2], [-7.89, 0.75, 16.7], [-1.68, 0.91, 31.87], [-7.07, -1.88, 30.75], [-1.68, 0.92, 29.57], [-0.33, 2.32, 28.28], [-0.33, 5.13, 27.08], [-0.33, 2.33, 25.95], [-7.08, -1.89, 24.64], [-1.68, 0.92, 23.46], [-7.06, -1.88, 22.26], [-0.33, 5.13, 21.0], [-0.34, 2.32, 19.9], [-0.37, 5.22, 18.64], [-7.08, 0.91, 31.87], [-4.38, 0.92, 30.75], [-7.08, 0.92, 29.57], [-5.72, 2.32, 28.28], [-5.72, -0.48, 27.08], [-5.72, 2.33, 25.95], [-4.38, 0.92, 24.64], [-7.08, 0.92, 23.48], [-4.4, 0.9, 22.27], [-5.74, -0.48, 20.97], [-5.73, 2.32, 19.84], [-5.72, -0.48, 18.59], [-4.38, 3.72, 31.87], [-1.68, 3.72, 30.75], [-4.38, 3.73, 29.57], [-3.02, -0.48, 28.28], [-3.02, 2.32, 27.08], [-3.02, -0.48, 25.95], [-1.68, 3.72, 24.64], [-4.38, 3.72, 23.48], [-1.67, 3.72, 22.27], [-3.05, 2.32, 21.03], [-3.04, -0.48, 19.93], [-3.02, 2.18, 18.69]], "relaxed_positions_A": [[-4.87, 0.93, 6.53], [-6.47, 1.87, 8.96], [-4.85, 0.93, 11.57], [-6.47, 1.88, 14.12], [-4.71, 1.02, 16.65], [-1.63, 0.93, 6.53], [-3.24, 1.87, 8.96], [-1.62, 0.93, 11.57], [-3.22, 1.91, 14.08], [-1.63, 0.98, 16.65], [-3.25, 3.74, 6.53], [-4.85, -0.94, 8.96], [-3.24, 3.74, 11.57], [-4.88, -0.93, 14.19], [-3.26, 3.83, 16.72], [-6.48, -1.87, 6.53], [-8.09, -0.94, 8.96], [-6.47, -1.87, 11.57], [0.02, 1.89, 14.1], [-6.63, -2.02, 16.72], [-0.01, 3.74, 6.53], [-1.62, 4.67, 8.96], [0.0, 3.74, 11.57], [-1.59, 4.67, 14.21], [-7.89, 0.76, 16.72], [-1.71, 0.93, 31.97], [-7.1, -1.87, 30.85], [-1.71, 0.94, 29.67], [-0.35, 2.34, 28.38], [-0.35, 5.14, 27.18], [-0.35, 2.34, 26.05], [-7.1, -1.87, 24.74], [-1.7, 0.93, 23.51], [-7.08, -1.87, 22.29], [-0.35, 5.13, 21.02], [-0.37, 2.33, 19.93], [-0.36, 5.27, 18.65], [-7.1, 0.93, 31.97], [-4.4, 0.93, 30.85], [-7.1, 0.94, 29.67], [-5.74, 2.34, 28.38], [-5.75, -0.46, 27.18], [-5.74, 2.34, 26.05], [-4.4, 0.93, 24.74], [-7.09, 0.93, 23.52], [-4.42, 0.92, 22.29], [-5.76, -0.47, 20.99], [-5.76, 2.34, 19.9], [-5.77, -0.41, 18.62], [-4.4, 3.73, 31.97], [-1.7, 3.73, 30.85], [-4.4, 3.74, 29.67], [-3.05, -0.47, 28.38], [-3.05, 2.34, 27.18], [-3.05, -0.46, 26.05], [-1.71, 3.73, 24.74], [-4.4, 3.72, 23.52], [-1.71, 3.72, 22.3], [-3.07, 2.33, 21.02], [-3.06, -0.49, 19.95], [-3.08, 2.11, 18.68]], "largest_force_eV_per_A": 0.027}, "run_times": ["structure search with the learned potential PET-MAD and D3 (61 atoms): 73 s on 16 vCPUs (AMD EPYC).", "r²SCAN+rVV10 relaxation of a slab in our DFT code, 3 runs (25 to 61 atoms): 26 to 104 s each on 16 vCPUs (AMD EPYC, Intel Xeon).", "r²SCAN+rVV10 single point of a slab in our DFT code, 3 runs (25 to 61 atoms): 32 to 64 s each on 16 vCPUs (AMD EPYC)."]}